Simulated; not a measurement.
{"formula": "LaAsO3", "space_group": "P2_1/m", "property": "band gap", "method": {"name": "HSE06, without phonons or spin–orbit coupling, but for the values that name the coupling", "program": "dft", "known_error": "In our tests on 150 semiconductors to which it gave 1 to 4 eV, HSE06 missed the measured gap by 0.3 eV on average, and was up to about 1 eV too narrow in ionic ones."}, "notes": ["HSE06's band edges were sought on its k-mesh, at points where the ground state's bands lie at or near their edges, and where its own levels pointed to a narrower gap. So a place that symmetry doesn't fix is usually taken from those bands, and is only rough.", "Coordinates of k are in the reciprocal axes of the conventional cell."], "values": {"band_gap_eV": 3.98, "gap_type": "direct", "valence_top_at": "near k = (0.5, 0.23, −0.5)", "conduction_bottom_at": "near k = (0.5, 0.23, −0.5)", "least_direct_gap_eV": 3.98, "band_gap_with_spin_orbit_eV": 3.98}, "structure": {"cell": {"a": 4.443, "b": 5.321, "c": 6.231, "beta": 105.59}, "sites": [["La", "2e", 0.1629, 0.25, 0.2966], ["As", "2e", 0.4224, 0.25, 0.8533], ["O", "2e", 0.8272, 0.25, 0.8799], ["O", "4f", 0.3072, 0.0031, 0.6581]], "relaxed_in": "r²SCAN", "starting_structure": "a calculated one from the Materials Project"}, "ground_state": {"method": "r²SCAN", "program": "dft", "energy_above_hull_meV_per_atom": 0, "band_gap_eV": 3.18, "magnetic_order": "none"}, "notes_on_the_results": {"notes": ["Spin–orbit coupling doesn't change the gap in r²SCAN on this structure, and so is taken not to change HSE06's."]}, "run_times": {"this_property": ["HSE06 single point with band energies (10 atoms, 36 k-points, bands at 3 k-points): 21 s on 16 vCPUs (AMD EPYC).", "r²SCAN+SOC single point with band energies (10 atoms, 60 k-points, with a search for the band edges): 74 s on 16 vCPUs (AMD EPYC).", "Together these used 25 vCPU-minutes.", "Of these, the runs added for a study of the band edges with spin–orbit coupling used 20 vCPU-minutes."]}}